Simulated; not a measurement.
{"formula": "Y2CoIrGa", "space_group": "Imm2", "property": "Mössbauer parameters", "of": {"nucleus": "193Ir"}, "method": {"name": "r²SCAN", "program": "dft", "known_error": "These runs use the DFT code's usual PAW data, as the ground state did."}, "notes": ["The hyperfine field rests on the calculated magnetic order, leaves out its orbital and dipolar parts, which can be as large, and isn't given as a value. It has hardly been tested at this nucleus, and may be several times off.", "Spin–orbit coupling is left out, which can move the gradients at and beside Ir. In our tests it moved some heavy elements' by next to nothing, and Bi's in Bi₂Se₃ by over half.", "The gradients are those of the magnetic state, whose order, uneven filling of the orbitals or slight distortion can give a site a gradient or an asymmetry that the structure's symmetry forbids.", "Where the asymmetry is near 1, the signs and Vzz's axis say little.", "The remaining notes are on the crystal's structure and ground state.", "r²SCAN puts the magnetic metals Cr, Fe and Co too low in energy beside many of their compounds, so one that has been made can seem unstable, most of all where that element is among its competing phases.", "r²SCAN can give a metal moments that are too large, or that the real one lacks, and can choose the wrong order."], "structure": {"cell": {"a": 4.199, "b": 8.406, "c": 5.49}, "sites": [["Y", "4d", 0, 0.2944, 0], ["Co", "2a", 0, 0, 0.2634], ["Ir", "2a", 0, 0, 0.7071], ["Ga", "2b", 0, 0.5, 0.5075]], "relaxed_in": "r²SCAN", "starting_structure": "a calculated one from the Open Quantum Materials Database"}, "values": {"sites": {"Ir": {"isomer_shift_mm_per_s": 1.79, "quadrupole_splitting_mm_per_s": -4.34, "Vzz_1e21_V_per_m2": -25.0, "asymmetry": 0.89, "Vzz_axis": "along c (towards a neighbouring Co)", "contact_hyperfine_field_T": null}}}, "ground_state": {"method": "r²SCAN", "program": "dft", "energy_above_hull_meV_per_atom": 51, "magnetic_order": "ferromagnetic"}, "notes_on_the_results": {"notes": ["The parameters are for atoms at rest. Velocities are for the γ ray of 73 keV. The splitting has the sign of eQVzz, for the ground level's tabulated quadrupole moment Q of +751 mb (Stone, IAEA, INDC(NDS)-0833, 2021).", "At Ir the calculation gives a contact hyperfine field of −21.7 T, counted as positive along the crystal's net spin moment.", "By Löwdin's projections in the DFT code, Ir's d orbitals hold 8.12 electrons, and dxy + dx²−y² − (dxz + dyz)/2 − dz² is +0.13, with z along the axis of Vzz. These counts move charge from anions to cations, so they compare only between sites with like neighbours, and to about 0.03 electron. A positive imbalance makes Vzz more positive, but uneven p orbitals, which aren't counted, often outweigh it.", "The isomer shift is against Ir metal, from the density at the nucleus by a straight line that is fitted to the measured shifts of 7 sites. So few sites make the known error itself unsure, and five of them are complex ions, which we calculated in salts of our own choice."]}, "run_times": {"this_property": ["r²SCAN single point with electric field gradients (5 atoms, 4,000 k-points, spin-polarised): 1.7 min on 16 vCPUs (Intel Xeon).", "r²SCAN single point with electric field gradients on a coarser k-mesh as a check (5 atoms, 1,944 k-points, spin-polarised): 3.3 min on 4 vCPUs (Intel Xeon).", "r²SCAN single point (5 atoms, 1,152 k-points, spin-polarised): 3.1 min on 4 vCPUs (AMD EPYC).", "Together these used 54 vCPU-minutes."]}}